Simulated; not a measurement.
{"step": "CHC* → C2* + H*", "face": "β-Mo₂N(001)", "about": "Part of a network of reactions for the thermal atomic layer deposition of Mo2N on itself. The slab was cut from the crystal at rev-vdW-DF2's lattice (a = 4.244, c = 7.987 Å), and is 10.3 Å thick, with its lowest 67% of atoms held and Mo and N outermost. In rev-vdW-DF2 it had the lowest surface energy of 12 endings with the film's own formula, of 8 low-index faces that aren't polar, each in its smallest cell. In rev-vdW-DF2's tests of this slab with Cl, CO and an adatom, a finer k-mesh than the energies' moved an energy of adsorption by up to 0.03 eV (1.3%), a wider cell (where the site was the same) by 0.01 eV (0.4%), and more held layers by 0.01 eV (0.6%), where the percentages are of those energies' mean size. In rev-vdW-DF2 3.5% of the bulk crystal's phonon modes are imaginary, down to 125i cm⁻¹, so it may distort, though this slab didn't. By that functional's static energies this ending would take up more N wherever the film is stable, so a lone fragment here binds to a face that would probably be partly covered. Vibrations are taken on a rigid slab, so by the reduced mass the stretch of a bond to one of its N, other than H's, can be a quarter or more too low. The film is taken to be this form of the crystal, though it may grow in another, or be amorphous.", "method": "Plane-wave PAW DFT in our DFT code. rev-vdW-DF2 made the structures and vibrations, from starts that learned potentials proposed, and r²SCAN+rVV10, optB88-vdW and RPBE are single points on those structures. optB88-vdW is close kin to rev-vdW-DF2, so their agreement shows little, and RPBE has no dispersion, so it binds large fragments too weakly. A star marks what is adsorbed. Each fragment is alone in its cell on a clean face, where a film that grows is crowded and rough. Energies are electronic, with no zero-point energy unless they say so. The slab is Mo72N36, with its lowest 72 atoms held, in a cell of 1.08 nm² by 25 Å, with a dipole correction. Its k-mesh is 2×2 shifted for structures and 3×3 shifted for energies, which are extrapolated from a Gaussian smearing of 0.2 eV. Each energy had a search for lower electronic states. rev-vdW-DF2's also tested for a magnet, and the other methods have spin only where it found one. Wavenumbers are with the slab held still, so by the reduced mass the stretch of a bond to one of its atoms is too low, by up to about half where that atom is much the lighter. Reactants and products are each at their lowest found, and apart, from runs that aren't among those timed here. Atoms count as bonded within 1.22 times the sum of their covalent radii plus 0.1 Å, and hollows of different stacking aren't told apart.", "search": "The learned potential PET-MAD began 18 scans and 40 guesses with the bonds half made, and refined the lowest, which it also tried at 24 other places. Another learned potential climbed from 32 copies of the lowest tops. DFT tried 2 of the lowest paths, and a lower one may exist. Moves between sites and conformers are taken to be faster than the step. One calculator jumped between all these structures, which is the likely cause of any warning on its trajectory's energy.", "known_errors": ["Against 15 barriers of small molecules on Ru, Rh, Ir and NiAl, derived from measurements (three are those of functionals that match molecular beams, one of them RPBE), the mean absolute error was 0.41 eV (46% of the mean size) in rev-vdW-DF2, 0.50 (55%) in r²SCAN+rVV10, 0.35 (39%) in optB88-vdW and 0.16 (18%) in RPBE. On average rev-vdW-DF2 put the 7 from the gas 0.56 eV (77%) too low, the 5 splittings on the surface 0.29 eV (31%) too low and the 3 recombinations 0.28 eV (22%) too high. In rev-vdW-DF2, 29 differences between them of over 0.2 eV (0.87 on average) were 58% off, and 86% had the right sign. So rev-vdW-DF2 missed our pass mark (0.2 eV and 25%, with differences under 50% off and 85% right in sign). RPBE met it. Trends between faces are barely tested. No measured case had a halogen, a precursor or a large ligand, or was on Mo or a silicide.", "A random 162 steps were searched again on PET-MAD alone, about three times as hard and from another seed. In rev-vdW-DF2 its top was over 0.1 eV lower (about 14% of a typical barrier) in 24, and that much higher in 11. Only 10 of the lower ones were converged saddles that lead to the products, and those were at most 0.5 eV lower.", "As a test of the program alone, VASP made r²SCAN+rVV10 single points on the same structures for 1099 steps of smaller fragments without spin. Its barriers differed from our DFT code's by a mean 0.004 eV (0.6% of their mean size), and by at most 0.03."], "outcome": "The top is a saddle that was converged on DFT's forces, with a negative curvature along its mode. DFT relaxations from its two sides gave the structures before and after it. Those could stop at 0.05 eV/Å, so either may be a shelf and no true minimum.", "top_above_the_reactants_eV": {"rev-vdW-DF2": 1.06, "r²SCAN+rVV10": 1.01, "optB88-vdW": 1.07, "RPBE": 1.14, "range": "0.13 eV, 12% of their mean size (0.06 eV without RPBE)"}, "reaction_energy_eV": {"rev-vdW-DF2": 0.12, "r²SCAN+rVV10": 0.04, "optB88-vdW": 0.14, "RPBE": 0.23, "range": "0.19 eV, 143% of their mean size (0.10 eV without RPBE)", "signs": "agree"}, "rates": {"about": "By transition-state theory, at kT/h over the highest in free energy of the top and the two sides, with no tunnelling, diffusion or count of equivalent paths. Where two fragments meet, a constant is per site, and is to be multiplied by both coverages. The adsorbate's atoms vibrate harmonically on a rigid slab, with imaginary modes and those under 50 cm⁻¹ raised to that, which understates the entropy of what is loosely bound.", "°C": [200, 300, 400], "forward": {"rev-vdW-DF2_zero_point_change_to_the_top_eV": -0.11, "rev-vdW-DF2_prefactor_over_the_top_at_300_°C_per_s": "6.0e+12", "log10_rate_constant_per_s": {"rev-vdW-DF2": [2.6, 4.4, 5.7], "r²SCAN+rVV10": [3.1, 4.8, 6.0], "optB88-vdW": [2.5, 4.3, 5.6], "RPBE": [1.7, 3.7, 5.1], "range": [1.4, 1.1, 0.9], "range_without_RPBE": [0.6, 0.5, 0.4]}}, "backward": {"rev-vdW-DF2_zero_point_change_to_the_top_eV": 0.01, "rev-vdW-DF2_prefactor_over_the_top_at_300_°C_per_s": "1.0e+13", "log10_rate_constant_per_s": {"rev-vdW-DF2": [2.8, 4.6, 5.9], "r²SCAN+rVV10": [2.5, 4.4, 5.7], "optB88-vdW": [3.0, 4.8, 6.0], "RPBE": [3.2, 4.9, 6.1], "range": [0.7, 0.5, 0.4], "range_without_RPBE": [0.5, 0.4, 0.3]}}}, "in_rev-vdW-DF2": {"apart": {"CHC*": "C to 4 Mo; C to 2 Mo", "C2*": "C to 3 Mo (×2)", "H*": "H to 4 Mo"}, "along_the_path": {"before": {"eV_against_the_top_on_the_structures_mesh": -0.96, "parting_C2–H3_Å": 1.1, "bonded": "C to 3 Mo (×2)"}, "top": {"eV_against_the_top_on_the_structures_mesh": 0.0, "parting_C2–H3_Å": 1.62, "bonded": "C to 3 Mo (×2); H to 1 Mo"}, "after": {"eV_against_the_top_on_the_structures_mesh": -0.91, "parting_C2–H3_Å": 3.7, "bonded": "C to 3 Mo (×2); H to 4 Mo"}}, "at_the_top": {"bonds_to_the_slab_Å": {"C1–Mo(s)": [2.08, 2.52, 2.56], "C2–Mo(s)": [1.99, 2.31, 2.32], "H3–Mo(s)": [1.8]}, "own_bonds_Å": {"C1–C2": 1.32}, "bader_charge_e": -1.25, "bader_charges_e": {"C1": -0.46, "C2": -0.66, "H3": -0.13}, "work_function_eV": {"clean": 4.15, "with_it": 4.42}, "d_band_centre_of_the_bonded_atoms_when_clean_eV": -0.3, "largest_move_of_a_slab_atom_Å": 0.2, "wavenumbers_cm-1": "855i 214 339 384 415 541 628 1478 1608", "structure_Å": "C1 0.00 0.00 1.26; C2 0.92 0.87 0.89; H3 1.97 1.92 1.53; Mo(s) -0.99 -1.01 -0.27; Mo(s) 1.87 -0.91 -0.23; Mo(s) -0.85 1.84 -0.23; Mo(s) 2.07 2.02 -0.26"}}, "run_times": ["a search for a fragment's poses with the learned potential PET-MAD (111 atoms): 173 s on 16 vCPUs (AMD EPYC).", "a search for a step's saddles with the learned potential PET-MAD (111 atoms): 635 s on 16 vCPUs (AMD EPYC).", "rev-vdW-DF2 search for a saddle and its ends in our DFT code, with the learned potential PET-MAD choosing the steps (111 atoms): 944 s on 16 vCPUs (AMD EPYC).", "rev-vdW-DF2 relaxation of a slab in our DFT code (108 atoms): 56 s on 16 vCPUs (AMD EPYC).", "rev-vdW-DF2 single point on a slab in our DFT code, with a search for lower electronic states, 3 runs (108 to 111 atoms): 35 to 473 s each on 16 vCPUs (AMD EPYC, Intel Xeon).", "r²SCAN+rVV10 single point on a slab in our DFT code, with a search for lower electronic states, 2 runs (108 to 111 atoms): 290 to 332 s each on 16 vCPUs (Intel Xeon).", "optB88-vdW single point on a slab in our DFT code, with a search for lower electronic states, 2 runs (108 to 111 atoms): 83 to 247 s each on 16 vCPUs (AMD EPYC, Intel Xeon).", "RPBE single point on a slab in our DFT code, with a search for lower electronic states, 2 runs (108 to 111 atoms): 61 to 180 s each on 16 vCPUs (AMD EPYC, Intel Xeon).", "searches for saddles and their ends with a learned potential, and not DFT (111 atoms): 13 s on one shared H100.", "rev-vdW-DF2 force constants of an adsorbate by finite differences in our DFT code (111 atoms): 296 s on 16 vCPUs (AMD EPYC)."]}